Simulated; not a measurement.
{"material": "amorphous SiO₂/largely crystalline HfO₂ with an oxide layer of 75% Ce and 25% Ac", "family": "dipole layers between amorphous silica and largely crystalline hafnia", "design": {"dopant": "Ac", "codopant": "Ce", "share": 75}, "added_cations_1e14_per_cm2": {"Ac": 1.81, "Ce": 5.44}, "method": "Learned potentials made this structure. NEP89 quenched the two films, and PET-MAD relaxed them, and then, with every mass set to 25 u, melted the middle of the stack at 5000 K, held it at 3200 K for 4.5 ps, cooled it to 1400 K in 9 ps and then to 100 K, and relaxed it. r²SCAN at 500 eV (PAW, Γ point, dipole correction) then relaxed it for up to 12 steps, towards 0.12 eV/Å. Atoms tagged 0 stayed where the potentials put them, and those tagged 2 moved as one body. The undoped stacks' and crystalline oxides' values were calculated beforehand in the DFT code, with the same PAW files. A threshold shift is the vacuum step of a blank, which is the same stack with a layer of HfO₂, less this stack's.", "check_against_measurements": "This method missed its check: for six elements, differences between mean shifts were 0.32 V off, where 0.25 was allowed and predicting no change gives 0.44. That supports a large change's direction, and not its size. The other quantities are unchecked. No measured shift was compared for Ac. No measured shift was compared for Ce.", "limits": "There is no silicon channel, gate metal or fixed charge, and the layer was put at the interface by hand. The potentials have no explicit long-range electrostatics. PET-MAD's energies favour large dipoles more than r²SCAN's do, so it probably exaggerates differences between layers. The slab's free faces can set its gap. The melt's height is fixed by an assumed volume for each oxide, which the added thickness mostly repeats.", "note": "This is one small glass. Its step scatters from glass to glass by 0.6 to 1.2 V, depending on the layer, so only the mean of many is a prediction. A state's shares are as the DFT code divides it among the atoms, and another division would give other shares.", "zero_of_the_shifts": "The blank only adds HfO₂ to HfO₂, which should shift nothing, yet its vacuum step lies 0.26 ± 0.05 V from that of the stack with no layer, for an unknown cause. So the zero of these shifts is unsure by about that much, and those from the blank were mostly more negative than the measured ones.", "threshold_shift_of_all_cells_V": {"mean": -0.595, "standard_error": 0.069, "cells": 121, "mean_from_the_stack_with_no_layer": -0.328}, "r2SCAN": {"vacuum_step_hafnia_less_silica_eV": 0.489, "slab_gap_eV": 0.458, "highest_filled_state_shares": {"O": 0.94, "Si": 0.0, "Hf": 0.05, "Ac": 0.0, "Ce": 0.01}, "lowest_empty_state_shares": {"O": 0.04, "Si": 0.0, "Hf": 0.0, "Ac": 0.0, "Ce": 0.96}, "threshold_shift_V": -2.35, "largest_force_left_eV_per_angstrom": 0.085, "dopants": {"Ac": {"effective_coordination_number": 6.44, "oxygen_bond_angstrom": 2.547, "share_of_its_oxygens_on_Si": 0.4, "share_of_its_oxygens_on_Hf": 0.67}, "Ce": {"effective_coordination_number": 4.2, "oxygen_bond_angstrom": 2.184, "share_of_its_oxygens_on_Si": 0.32, "share_of_its_oxygens_on_Hf": 0.59}}, "Si_O_Si_bridges": 41, "oxygens_on_one_Si": 14, "O_O_bonds": 0}, "structure_from_the_learned_potentials": {"cell_angstrom": [10.5, 10.5, 30.0], "elements": "O O O O Si O Si O O O O O Si O O Si Si Si O Si Si O O O Si O Si O O Si O O O Si O O O O O Si Si O O Si O O O O O Si Si O O O O O O Si Si O Si O O O Si Si O O Si O O Si O Hf Hf O O O O O O O O O O O O Hf O O Hf Hf O O O Hf Hf O O Hf O Hf Hf O Hf Hf Hf Hf O O Hf O Hf O O O O O O O O O O Hf O O O O Hf Hf Hf Hf O O O O Hf O Hf O O Hf O O Ac O O O O O O O Ce O O Ce O O Ce O O Ce O Ce O Ac Ce", "tags": "01001111001000010100011011110001001000001110110010001011111100011010110121211222221112211222122211121112112111222212111121112122211212222221211111111111111111111111111", "positions_angstrom": [[7.958, 3.794, 7.824], [6.196, 8.682, 10.254], [5.118, 6.359, 5.524], [9.864, 5.05, 6.273], [2.888, 9.728, 9.671], [0.724, 2.788, 9.915], [2.99, 4.612, 11.224], [7.73, 0.834, 10.068], [9.252, 0.925, 7.975], [0.346, 1.408, 5.842], [4.548, 4.414, 11.717], [6.62, 9.999, 7.838], [1.799, 3.466, 8.786], [5.679, 4.941, 7.612], [5.818, 0.955, 5.665], [4.424, 5.656, 16.862], [1.825, 1.175, 6.52], [6.233, 8.853, 11.898], [1.164, 7.209, 6.731], [4.845, 2.131, 6.215], [5.746, 4.946, 5.98], [7.121, 4.871, 12.07], [5.182, 7.668, 20.634], [1.703, 10.051, 6.525], [0.938, 1.329, 10.604], [1.525, 6.114, 19.223], [7.96, 6.29, 12.078], [6.254, 2.288, 11.908], [5.318, 7.782, 7.853], [0.31, 5.913, 7.305], [3.46, 8.271, 6.179], [3.266, 8.049, 18.757], [8.858, 8.914, 9.004], [5.643, 9.071, 8.787], [2.677, 8.829, 11.008], [2.117, 8.838, 8.604], [7.311, 4.863, 5.515], [4.976, 3.59, 5.463], [1.847, 2.175, 7.808], [2.095, 8.552, 7.005], [9.475, 7.486, 9.616], [0.33, 7.697, 10.51], [6.35, 3.757, 9.864], [9.296, 1.217, 6.346], [1.435, 7.802, 12.917], [3.042, 3.919, 9.699], [4.357, 10.012, 9.105], [9.771, 6.56, 8.33], [8.42, 6.696, 10.547], [6.4, 3.652, 8.296], [5.002, 7.804, 6.253], [8.697, 2.614, 5.77], [6.97, 6.33, 19.011], [8.28, 0.032, 5.796], [10.239, 0.234, 10.275], [7.198, 10.169, 12.245], [1.942, 4.002, 12.225], [8.937, 0.051, 9.278], [6.529, 7.762, 19.689], [3.256, 4.655, 16.365], [6.719, 10.214, 6.2], [3.318, 1.574, 5.942], [5.481, 2.404, 7.726], [1.052, 1.214, 12.211], [7.436, 1.198, 11.646], [8.514, 4.124, 6.327], [2.33, 0.686, 10.041], [6.064, 8.851, 5.576], [6.03, 3.859, 11.426], [6.954, 7.525, 12.482], [1.253, 4.799, 8.037], [1.722, 7.496, 11.37], [6.41, 2.508, 22.713], [9.364, 9.485, 20.339], [7.874, 2.506, 24.105], [7.548, 4.009, 20.416], [1.818, 1.551, 17.586], [1.156, 6.009, 22.716], [1.157, 9.513, 22.713], [1.159, 2.512, 22.722], [9.132, 9.522, 22.515], [3.921, 7.762, 24.472], [0.966, 10.029, 14.176], [4.389, 5.589, 18.522], [8.463, 3.419, 15.325], [6.727, 4.254, 24.535], [3.884, 9.523, 22.516], [1.255, 0.613, 15.982], [5.114, 0.669, 20.867], [3.919, 4.26, 24.482], [5.297, 7.757, 23.006], [7.879, 6.006, 24.104], [1.349, 9.85, 19.433], [1.482, 7.761, 24.525], [9.135, 2.51, 22.523], [5.291, 0.759, 23.005], [6.144, 0.578, 19.038], [6.374, 8.933, 18.535], [5.938, 5.118, 16.605], [0.041, 0.762, 23.008], [7.84, 0.65, 20.132], [7.969, 4.986, 16.414], [3.291, 9.586, 20.384], [6.732, 7.757, 24.531], [3.308, 6.36, 20.222], [1.192, 8.069, 18.354], [7.879, 9.51, 24.102], [1.202, 1.48, 19.444], [9.825, 2.148, 18.677], [10.267, 0.845, 20.906], [2.629, 6.009, 24.102], [6.406, 9.508, 22.716], [2.628, 2.51, 24.11], [9.166, 4.261, 24.479], [2.562, 7.882, 21.126], [1.475, 0.759, 24.534], [3.257, 0.236, 15.083], [9.672, 0.396, 16.161], [10.414, 7.89, 20.887], [4.801, 4.358, 20.786], [9.166, 0.758, 24.48], [0.892, 6.804, 16.761], [2.332, 3.191, 19.546], [3.926, 2.486, 20.447], [6.724, 0.759, 24.531], [2.6, 6.205, 10.97], [3.917, 0.762, 24.478], [1.478, 4.263, 24.537], [0.044, 7.762, 23.003], [8.843, 2.503, 20.495], [6.108, 4.393, 19.054], [0.043, 4.258, 23.011], [9.75, 4.713, 17.505], [9.134, 6.012, 22.519], [9.171, 7.763, 24.472], [3.886, 6.006, 22.519], [2.628, 9.513, 24.1], [3.884, 2.514, 22.524], [5.291, 4.255, 23.01], [7.327, 0.836, 17.354], [6.408, 6.005, 22.72], [8.8, 2.102, 16.908], [7.805, 8.176, 20.566], [10.275, 3.94, 20.87], [10.408, 3.504, 13.374], [9.216, 6.044, 13.045], [7.542, 3.551, 17.838], [1.812, 9.25, 16.791], [4.187, 7.12, 16.246], [8.763, 1.646, 12.44], [9.019, 8.86, 14.322], [4.215, 10.435, 18.58], [9.768, 10.108, 12.978], [8.563, 6.868, 16.047], [0.695, 2.512, 15.41], [4.156, 9.124, 16.862], [6.19, 9.213, 15.812], [9.598, 8.677, 18.419], [2.948, 10.133, 13.172], [2.593, 0.952, 20.83], [5.329, 2.479, 18.935], [0.064, 7.101, 14.83], [0.617, 5.142, 14.894], [8.011, 9.1, 16.546], [4.829, 9.227, 12.565], [9.392, 5.92, 19.953], [1.276, 4.416, 17.016]]}, "structure_after_r2SCAN": {"cell_angstrom": [10.5, 10.5, 30.0], "elements": "O O O O Si O Si O O O O O Si O O Si Si Si O Si Si O O O Si O Si O O Si O O O Si O O O O O Si Si O O Si O O O O O Si Si O O O O O O Si Si O Si O O O Si Si O O Si O O Si O Hf Hf O O O O O O O O O O O O Hf O O Hf Hf O O O Hf Hf O O Hf O Hf Hf O Hf Hf Hf Hf O O Hf O Hf O O O O O O O O O O Hf O O O O Hf Hf Hf Hf O O O O Hf O Hf O O Hf O O Ac O O O O O O O Ce O O Ce O O Ce O O Ce O Ce O Ac Ce", "tags": "01001111001000010100011011110001001000001110110010001011111100011010110121211222221112211222122211121112112111222212111121112122211212222221211111111111111111111111111", "positions_angstrom": [[7.958, 3.794, 7.824], [6.198, 8.675, 10.251], [5.118, 6.359, 5.524], [9.864, 5.05, 6.273], [2.886, 9.744, 9.659], [0.724, 2.787, 9.91], [3.015, 4.609, 11.22], [7.76, 0.841, 10.08], [9.252, 0.925, 7.975], [0.346, 1.408, 5.842], [4.58, 4.432, 11.699], [6.62, 9.999, 7.838], [1.799, 3.466, 8.786], [5.679, 4.941, 7.612], [5.818, 0.955, 5.665], [4.556, 5.759, 16.847], [1.825, 1.175, 6.52], [6.248, 8.836, 11.9], [1.164, 7.209, 6.731], [4.845, 2.131, 6.215], [5.746, 4.946, 5.98], [7.165, 4.88, 12.053], [5.39, 7.828, 20.597], [1.703, 10.051, 6.525], [0.958, 1.333, 10.602], [1.761, 6.199, 19.229], [8.008, 6.293, 12.102], [6.309, 2.303, 11.911], [5.318, 7.782, 7.853], [0.31, 5.913, 7.305], [3.46, 8.271, 6.179], [3.484, 8.178, 18.732], [8.858, 8.914, 9.004], [5.643, 9.071, 8.787], [2.697, 8.844, 10.99], [2.117, 8.838, 8.604], [7.311, 4.863, 5.515], [4.976, 3.59, 5.463], [1.847, 2.175, 7.808], [2.095, 8.552, 7.005], [9.487, 7.49, 9.616], [0.349, 7.717, 10.498], [6.36, 3.749, 9.86], [9.296, 1.217, 6.346], [1.451, 7.896, 12.893], [3.05, 3.93, 9.684], [4.357, 10.012, 9.105], [9.771, 6.56, 8.33], [8.458, 6.706, 10.566], [6.4, 3.652, 8.296], [5.002, 7.804, 6.253], [8.697, 2.614, 5.77], [7.143, 6.5, 18.946], [8.28, 0.032, 5.796], [10.264, 0.229, 10.258], [7.2, 10.159, 12.226], [1.976, 3.97, 12.204], [8.95, 0.052, 9.282], [6.736, 7.922, 19.663], [3.377, 4.756, 16.372], [6.719, 10.214, 6.2], [3.318, 1.574, 5.942], [5.481, 2.404, 7.726], [1.1, 1.155, 12.196], [7.472, 1.192, 11.668], [8.514, 4.124, 6.327], [2.33, 0.705, 9.981], [6.064, 8.851, 5.576], [6.064, 3.87, 11.43], [6.993, 7.526, 12.489], [1.253, 4.799, 8.037], [1.737, 7.519, 11.358], [6.656, 2.679, 22.676], [9.52, 9.665, 20.338], [8.121, 2.676, 24.068], [7.754, 4.149, 20.378], [2.106, 1.571, 17.532], [1.403, 6.179, 22.679], [1.403, 9.683, 22.675], [1.406, 2.682, 22.685], [9.379, 9.692, 22.478], [4.167, 7.933, 24.434], [0.993, 10.072, 14.199], [4.557, 5.707, 18.501], [8.548, 3.611, 15.257], [6.973, 4.424, 24.498], [4.13, 9.693, 22.479], [1.342, 0.623, 16.038], [5.357, 0.864, 20.829], [4.165, 4.431, 24.445], [5.543, 7.927, 22.969], [8.125, 6.176, 24.067], [1.63, 10.005, 19.403], [1.728, 7.932, 24.487], [9.381, 2.68, 22.486], [5.537, 0.929, 22.968], [6.369, 0.779, 18.988], [6.597, 9.112, 18.537], [6.069, 5.215, 16.583], [0.287, 0.932, 22.97], [8.066, 0.817, 20.08], [8.083, 5.116, 16.403], [3.538, 9.748, 20.378], [6.978, 7.927, 24.494], [3.571, 6.484, 20.248], [1.39, 8.191, 18.485], [8.126, 9.681, 24.064], [1.44, 1.596, 19.384], [10.093, 2.318, 18.612], [10.5, 1.001, 20.852], [2.875, 6.179, 24.064], [6.652, 9.678, 22.679], [2.874, 2.68, 24.073], [9.413, 4.431, 24.442], [2.771, 8.029, 21.068], [1.721, 0.929, 24.497], [3.316, 0.313, 14.998], [9.818, 0.333, 16.304], [10.662, 8.084, 20.802], [5.01, 4.528, 20.744], [9.412, 0.928, 24.443], [1.042, 6.911, 16.872], [2.543, 3.334, 19.443], [4.132, 2.651, 20.412], [6.97, 0.929, 24.493], [2.599, 6.21, 10.985], [4.163, 0.932, 24.441], [1.725, 4.433, 24.499], [0.29, 7.932, 22.966], [9.097, 2.676, 20.46], [6.318, 4.524, 19.022], [0.289, 4.428, 22.973], [9.892, 4.871, 17.472], [9.38, 6.182, 22.482], [9.417, 7.933, 24.435], [4.133, 6.177, 22.482], [2.874, 9.684, 24.063], [4.13, 2.684, 22.487], [5.537, 4.425, 22.973], [7.552, 0.99, 17.314], [6.654, 6.175, 22.682], [9.1, 2.268, 16.834], [7.998, 8.309, 20.573], [10.506, 4.096, 20.802], [10.417, 3.6, 13.471], [9.268, 6.06, 13.061], [7.759, 3.672, 17.807], [1.935, 9.309, 16.79], [4.331, 7.218, 16.208], [8.816, 1.59, 12.464], [9.06, 8.966, 14.278], [4.452, 10.576, 18.576], [9.823, 10.06, 12.903], [8.721, 7.01, 16.036], [0.446, 2.504, 15.639], [4.325, 9.232, 16.887], [6.291, 9.379, 15.863], [9.774, 8.84, 18.422], [2.942, 10.034, 13.22], [2.825, 1.122, 20.798], [5.514, 2.644, 18.884], [0.194, 7.148, 14.963], [0.785, 5.235, 14.951], [8.159, 9.279, 16.635], [4.834, 9.163, 12.573], [9.52, 6.108, 19.982], [1.462, 4.623, 17.27]]}, "run_times": ["melt and quench of 2 cells with the learned potential PET-MAD, 64 runs (167 atoms): 2,176 to 5,663 s each on 4 vCPUs (AMD EPYC, Intel Xeon).", "r²SCAN relaxation, 126 runs (167 atoms): 623 to 8,731 s each on 16 vCPUs (AMD EPYC, Intel Xeon).", "HSE06 single point, 4 runs (167 atoms): 1,169 to 1,828 s each on 16 vCPUs (AMD EPYC, Intel Xeon).", "r²SCAN relaxation, with no result as it passed its time limit: 21,604 s on 16 vCPUs (Intel Xeon)."]}